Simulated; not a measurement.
{"formula": "HfAu4", "space_group": "Pnma", "property": "Mössbauer parameters", "of": {"nucleus": "197Au"}, "method": {"name": "r²SCAN", "program": "dft", "known_error": "Those of linear gold(I) were 11 to 38% too small, and those of square-planar gold(III) up to 1.9 mm/s off, most of all where the measured one is near zero."}, "notes": ["Spin–orbit coupling is left out, which can move the gradients at and beside Hf and Au. In our tests it moved some heavy elements' by next to nothing, and Bi's in Bi₂Se₃ by over half.", "The line was fitted to shifts from −1.47 to +2.45 mm/s, so one outside that range may be further off."], "structure": {"cell": {"a": 5.06, "b": 4.896, "c": 14.4}, "sites": [["Hf", "4c", 0.1554, 0.25, 0.0987], ["Au", "4c", 0.1573, 0.25, 0.9003], ["Au", "4c", 0.1563, 0.25, 0.2983], ["Au", "4c", 0.1604, 0.25, 0.4988], ["Au", "4c", 0.1757, 0.25, 0.6956]], "relaxed_in": "r²SCAN", "starting_structure": "a calculated one from the Open Quantum Materials Database"}, "values": {"sites": {"Au1": {"isomer_shift_mm_per_s": null, "quadrupole_splitting_mm_per_s": -0.77, "Vzz_1e21_V_per_m2": -7.22, "asymmetry": 0.05, "Vzz_axis": "along a"}, "Au2": {"isomer_shift_mm_per_s": null, "quadrupole_splitting_mm_per_s": -0.82, "Vzz_1e21_V_per_m2": -7.75, "asymmetry": 0.02, "Vzz_axis": "along a"}, "Au3": {"isomer_shift_mm_per_s": null, "quadrupole_splitting_mm_per_s": -0.59, "Vzz_1e21_V_per_m2": -5.24, "asymmetry": 0.66, "Vzz_axis": "along c (towards a neighbouring Au)"}, "Au4": {"isomer_shift_mm_per_s": null, "quadrupole_splitting_mm_per_s": 0.58, "Vzz_1e21_V_per_m2": 5.13, "asymmetry": 0.68, "Vzz_axis": "along b"}}}, "ground_state": {"method": "r²SCAN", "program": "dft", "energy_above_hull_meV_per_atom": 0, "magnetic_order": "none"}, "notes_on_the_results": {"notes": ["The parameters are for atoms at rest. Velocities are for the γ ray of 77.3 keV. The splitting has the sign of eQVzz, for the ground level's tabulated quadrupole moment Q of +547 mb (Stone, IAEA, INDC(NDS)-0833, 2021). A site's number counts its element's sites in the structure's order.", "At Au1 the isomer shift comes out as +2.23 mm/s.", "At Au2 the isomer shift comes out as +2.38 mm/s.", "At Au3 the isomer shift comes out as +2.88 mm/s.", "At Au4 the isomer shift comes out as +0.75 mm/s.", "By Löwdin's projections in the DFT code, Au1's d orbitals hold 9.63 electrons, and dxy + dx²−y² − (dxz + dyz)/2 − dz² is −0.02, with z along the axis of Vzz; Au2's d orbitals hold 9.63 electrons, and dxy + dx²−y² − (dxz + dyz)/2 − dz² is +0.04, with z along the axis of Vzz; Au3's d orbitals hold 9.60 electrons, and dxy + dx²−y² − (dxz + dyz)/2 − dz² is −0.01, with z along the axis of Vzz. These counts move charge from anions to cations, so they compare only between sites with like neighbours, and to about 0.03 electron. A positive imbalance makes Vzz more positive, but uneven p orbitals, which aren't counted, often outweigh it.", "The isomer shift is against a source in Pt, from the density at the nucleus by a straight line that is fitted to the measured shifts of 12 sites. It misses those by nearly a fifth of their range, so the shift isn't given as a value."]}, "run_times": {"this_property": ["r²SCAN single point with electric field gradients (20 atoms, 540 k-points): 47 s on 16 vCPUs (Intel Xeon).", "r²SCAN single point with electric field gradients on a coarser k-mesh as a check (20 atoms, 270 k-points): 5.0 min on 4 vCPUs (Intel Xeon).", "r²SCAN single point (20 atoms, 270 k-points): 48 s on 16 vCPUs (AMD EPYC).", "Together these used 45 vCPU-minutes."]}}